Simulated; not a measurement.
{"formula": "HfCuAl5", "space_group": "P4/mmm", "property": "Bader charges", "method": {"name": "r²SCAN, with Bader's analysis of the density", "program": "our DFT code", "known_error": "In our tests on over 100 crystals, our DFT code's and VASP's mean charges of an element differed by 0.01 e in the median, and by about 0.3 e at most, in perchlorates, where our DFT code's match a calculation with all the electrons."}, "notes": ["Sites are numbered by element in the order of the structure's list, and are given only where an element's atoms differ by 0.05 e or more.", "A Bader charge is not an oxidation state: in a salt it's usually smaller, and in an alloy it also counts how the atoms share the space.", "Our own script averages the atoms' charges, and gives any maximum of the density on a bond between two like atoms of a non-metal or metalloid to those atoms.", "Electrons between the atoms, as in an electride, count as an atom's unless the density has a maximum there.", "The values leave out spin–orbit coupling."], "structure": {"cell": {"a": 4.135, "c": 6.717}, "sites": [["Hf", "1a", 0, 0, 0], ["Cu", "1b", 0, 0, 0.5], ["Al", "1c", 0.5, 0.5, 0], ["Al", "4i", 0, 0.5, 0.2957]], "relaxed_in": "r²SCAN", "starting_structure": "a calculated one from the Alexandria database"}, "values": {"mean_charges_e": {"Hf": 0.76, "Cu": -2.65, "Al": 0.38}, "charges_of_unlike_sites_e": {"Al1": -0.07, "Al2": 0.49}, "mean_basin_volumes_Å3": {"Hf": 16.9, "Cu": 24.9, "Al": 14.6}}, "ground_state": {"method": "r²SCAN", "program": "our DFT code", "energy_above_hull_meV_per_atom": 90, "magnetic_order": "none"}, "run_times": {"this_property": ["Our DFT code, r²SCAN single point with Bader charges (7 atoms, 720 k-points): 22 s on 4 vCPUs (AMD EPYC)."]}}